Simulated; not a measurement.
{"material": "amorphous SiO₂/largely crystalline HfO₂ with an oxide layer of 50% Ga and 50% Sn", "family": "dipole layers between amorphous silica and largely crystalline hafnia", "design": {"dopant": "Sn", "codopant": "Ga", "share": 50}, "added_cations_1e14_per_cm2": {"Ga": 3.63, "Sn": 3.63}, "method": "Learned potentials made this structure. NEP89 quenched the two films, and PET-MAD relaxed them, and then, with every mass set to 25 u, melted the middle of the stack at 5000 K, held it at 3200 K for 4.5 ps, cooled it to 1400 K in 9 ps and then to 100 K, and relaxed it. r²SCAN at 500 eV (PAW, Γ point, dipole correction) then relaxed it for up to 12 steps, towards 0.12 eV/Å. Atoms tagged 0 stayed where the potentials put them, and those tagged 2 moved as one body. The undoped stacks' and crystalline oxides' values were calculated beforehand in the DFT code, with the same PAW files. A threshold shift is the vacuum step of a blank, which is the same stack with a layer of HfO₂, less this stack's.", "check_against_measurements": "This method missed its check: for six elements, differences between mean shifts were 0.32 V off, where 0.25 was allowed and predicting no change gives 0.44. That supports a large change's direction, and not its size. The other quantities are unchecked. No measured shift was compared for Ga. No measured shift was compared for Sn.", "limits": "There is no silicon channel, gate metal or fixed charge, and the layer was put at the interface by hand. The potentials have no explicit long-range electrostatics. PET-MAD's energies favour large dipoles more than r²SCAN's do, so it probably exaggerates differences between layers. The slab's free faces can set its gap. The melt's height is fixed by an assumed volume for each oxide, which the added thickness mostly repeats.", "note": "This is one small glass. Its step scatters from glass to glass by 0.6 to 1.2 V, depending on the layer, so only the mean of many is a prediction. A state's shares are as the DFT code divides it among the atoms, and another division would give other shares.", "zero_of_the_shifts": "The blank only adds HfO₂ to HfO₂, which should shift nothing, yet its vacuum step lies 0.26 ± 0.05 V from that of the stack with no layer, for an unknown cause. So the zero of these shifts is unsure by about that much, and those from the blank were mostly more negative than the measured ones.", "threshold_shift_of_all_cells_V": {"mean": 0.035, "standard_error": 0.071, "cells": 122, "mean_from_the_stack_with_no_layer": 0.296}, "r2SCAN": {"vacuum_step_hafnia_less_silica_eV": -0.96, "slab_gap_eV": 2.723, "highest_filled_state_shares": {"Si": 0.0, "O": 0.96, "Hf": 0.04, "Sn": 0.0, "Ga": 0.0}, "lowest_empty_state_shares": {"Si": 0.02, "O": 0.59, "Hf": 0.07, "Sn": 0.28, "Ga": 0.03}, "threshold_shift_V": -0.584, "largest_force_left_eV_per_angstrom": 0.119, "dopants": {"Ga": {"effective_coordination_number": 4.27, "oxygen_bond_angstrom": 1.882, "share_of_its_oxygens_on_Si": 0.07, "share_of_its_oxygens_on_Hf": 0.8}, "Sn": {"effective_coordination_number": 5.2, "oxygen_bond_angstrom": 2.045, "share_of_its_oxygens_on_Si": 0.25, "share_of_its_oxygens_on_Hf": 0.9}}, "Si_O_Si_bridges": 43, "oxygens_on_one_Si": 10, "O_O_bonds": 0}, "structure_from_the_learned_potentials": {"cell_angstrom": [10.5, 10.5, 29.0], "elements": "Si O Si Si Si O O O O Si O O Si O O O O O Si O O Si O O Si Si O Si O Si O O O O Si O O Si O Si O O O Si Si O Si Si Si O Si O O O Si O O O O O O O O Si O O O O O Si O O Hf O Hf O O O O O O Hf O O O Hf Hf O Hf O O Hf Hf Hf O O Hf O Hf O O Hf Hf Hf O Hf O O O Hf O O Hf Hf Hf O O O O O O Hf O O Hf O O O O O O O O O O Hf O O Hf Hf O O O O O O O Sn Ga O O O O Ga O Sn Ga O Ga O O O O Sn Sn O", "tags": "0000100111000100000111001101100111011011100001101100001110011011110010002212121222122121222221112111211221222211221221211221112222211111121111111111111111111111111111", "positions_angstrom": [[8.664, 9.329, 6.366], [10.185, 8.838, 6.305], [7.684, 6.596, 6.219], [7.259, 2.282, 8.645], [8.846, 8.888, 11.152], [2.057, 10.131, 6.287], [5.978, 1.662, 7.851], [2.644, 5.441, 11.252], [4.257, 6.933, 12.659], [2.748, 2.362, 9.231], [9.453, 3.037, 5.372], [3.985, 9.291, 7.762], [4.941, 5.082, 6.392], [10.041, 9.461, 10.212], [10.035, 4.465, 7.621], [1.264, 8.725, 8.35], [8.048, 9.364, 7.886], [1.68, 3.224, 8.418], [7.469, 8.053, 8.685], [3.955, 5.495, 18.324], [3.707, 7.405, 9.93], [0.992, 0.29, 14.331], [6.226, 5.941, 5.876], [8.746, 0.332, 5.755], [5.22, 4.37, 9.345], [3.991, 6.337, 11.172], [8.416, 2.32, 7.529], [7.564, 1.146, 11.389], [4.085, 3.213, 9.532], [5.539, 1.998, 6.305], [4.389, 0.881, 6.035], [9.908, 3.799, 14.61], [0.418, 5.442, 12.622], [7.948, 1.534, 9.88], [3.386, 0.126, 7.076], [2.02, 1.841, 10.59], [0.398, 4.886, 10.042], [2.026, 5.938, 6.239], [5.949, 1.259, 11.508], [5.027, 10.439, 11.736], [6.695, 3.704, 9.216], [6.88, 1.986, 5.382], [7.811, 8.13, 5.618], [4.512, 8.522, 9.063], [0.859, 4.606, 8.535], [8.331, 1.96, 12.536], [2.126, 0.522, 11.501], [1.22, 8.806, 6.729], [1.075, 5.8, 11.183], [5.183, 5.364, 10.632], [9.922, 4.499, 5.992], [8.8, 5.603, 5.597], [1.813, 5.718, 7.84], [5.887, 7.891, 8.544], [0.719, 4.391, 13.822], [1.07, 0.49, 12.724], [7.956, 7.914, 10.206], [4.932, 5.23, 7.996], [3.539, 5.602, 5.774], [2.079, 9.678, 10.631], [2.427, 0.79, 15.042], [0.9, 5.006, 5.476], [4.89, 9.617, 10.329], [0.959, 8.744, 9.929], [0.904, 7.326, 10.694], [9.376, 8.207, 12.49], [4.967, 3.49, 6.081], [1.839, 7.519, 5.986], [9.455, 6.42, 14.855], [8.409, 1.913, 5.958], [7.998, 6.759, 7.833], [3.024, 1.074, 8.32], [6.231, 5.236, 22.102], [7.342, 3.486, 21.812], [7.726, 8.709, 18.37], [10.064, 10.484, 21.614], [0.799, 0.492, 17.417], [7.673, 1.737, 23.626], [1.391, 5.074, 15.149], [4.864, 1.734, 23.578], [10.063, 3.479, 21.61], [3.566, 10.483, 23.201], [10.32, 1.242, 14.948], [2.094, 10.483, 21.809], [7.344, 10.488, 21.812], [4.538, 7.265, 17.416], [0.979, 1.733, 22.091], [6.088, 5.108, 19.972], [0.981, 8.733, 22.094], [2.422, 8.734, 23.624], [2.422, 1.736, 23.617], [8.819, 3.484, 23.199], [0.981, 5.232, 22.092], [0.061, 3.606, 19.423], [9.06, 8.692, 16.599], [0.799, 6.292, 17.57], [6.232, 8.738, 22.1], [1.577, 3.168, 13.239], [2.496, 4.823, 17.077], [8.753, 4.066, 19.102], [4.815, 10.486, 21.618], [4.787, 3.635, 19.454], [6.381, 9.428, 14.847], [8.818, 10.486, 23.201], [7.675, 5.235, 23.628], [2.628, 1.536, 17.423], [10.116, 1.734, 23.57], [4.865, 5.235, 23.576], [2.093, 6.983, 21.81], [6.228, 1.737, 22.101], [4.87, 8.255, 15.551], [6.112, 3.556, 17.873], [3.567, 6.983, 23.202], [3.564, 3.483, 23.201], [0.554, 10.415, 19.391], [10.062, 6.982, 21.61], [4.865, 8.733, 23.574], [6.356, 9.171, 19.771], [2.422, 5.233, 23.622], [0.622, 3.694, 17.427], [6.761, 10.15, 16.979], [8.821, 6.984, 23.202], [7.675, 8.74, 23.627], [2.67, 0.421, 19.149], [4.648, 10.36, 19.433], [5.681, 5.515, 15.01], [4.814, 6.984, 21.617], [10.117, 5.232, 23.567], [4.814, 3.484, 21.618], [2.094, 3.485, 21.805], [10.117, 8.729, 23.57], [7.296, 7.726, 14.488], [0.842, 8.516, 19.871], [8.761, 6.981, 18.96], [8.43, 1.91, 16.658], [9.349, 8.361, 14.452], [5.596, 1.745, 19.815], [7.343, 6.987, 21.817], [8.491, 2.332, 14.437], [7.424, 5.352, 18.501], [0.632, 1.806, 20.004], [2.938, 3.176, 18.585], [6.511, 7.12, 17.702], [8.254, 10.295, 14.674], [7.89, 10.091, 11.585], [7.576, 4.182, 13.963], [0.875, 5.307, 19.986], [9.431, 0.164, 16.591], [4.389, 6.77, 14.466], [3.198, 3.13, 16.034], [4.554, 0.972, 17.502], [0.627, 9.294, 14.745], [9.137, 10.223, 18.691], [5.836, 3.789, 14.293], [3.579, 0.592, 12.241], [3.131, 2.427, 14.135], [0.115, 6.893, 19.329], [8.145, 5.101, 16.587], [7.574, 5.859, 14.902], [3.349, 6.334, 15.977], [6.326, 2.112, 15.106], [3.978, 8.719, 18.494], [4.496, 3.379, 13.205], [6.431, 1.717, 17.108], [10.136, 5.193, 16.313], [5.546, 9.727, 13.101]]}, "structure_after_r2SCAN": {"cell_angstrom": [10.5, 10.5, 29.0], "elements": "Si O Si Si Si O O O O Si O O Si O O O O O Si O O Si O O Si Si O Si O Si O O O O Si O O Si O Si O O O Si Si O Si Si Si O Si O O O Si O O O O O O O O Si O O O O O Si O O Hf O Hf O O O O O O Hf O O O Hf Hf O Hf O O Hf Hf Hf O O Hf O Hf O O Hf Hf Hf O Hf O O O Hf O O Hf Hf Hf O O O O O O Hf O O Hf O O O O O O O O O O Hf O O Hf Hf O O O O O O O Sn Ga O O O O Ga O Sn Ga O Ga O O O O Sn Sn O", "tags": "0000100111000100000111001101100111011011100001101100001110011011110010002212121222122121222221112111211221222211221221211221112222211111121111111111111111111111111111", "positions_angstrom": [[8.664, 9.329, 6.366], [10.185, 8.838, 6.305], [7.684, 6.596, 6.219], [7.259, 2.282, 8.645], [8.84, 8.903, 11.106], [2.057, 10.131, 6.287], [5.978, 1.662, 7.851], [2.613, 5.447, 11.187], [4.204, 6.996, 12.566], [2.757, 2.37, 9.215], [9.453, 3.037, 5.372], [3.985, 9.291, 7.762], [4.941, 5.082, 6.392], [10.024, 9.509, 10.174], [10.035, 4.465, 7.621], [1.264, 8.725, 8.35], [8.048, 9.364, 7.886], [1.68, 3.224, 8.418], [7.469, 8.053, 8.685], [3.875, 5.482, 18.184], [3.679, 7.398, 9.871], [0.913, 0.334, 14.238], [6.226, 5.941, 5.876], [8.746, 0.332, 5.755], [5.226, 4.366, 9.34], [3.961, 6.34, 11.111], [8.416, 2.32, 7.529], [7.536, 1.117, 11.35], [4.097, 3.206, 9.523], [5.539, 1.998, 6.305], [4.389, 0.881, 6.035], [9.87, 3.801, 14.46], [0.369, 5.478, 12.543], [7.946, 1.492, 9.848], [3.386, 0.126, 7.076], [1.996, 1.859, 10.552], [0.355, 4.898, 10.017], [2.026, 5.938, 6.239], [5.924, 1.274, 11.46], [4.986, 10.472, 11.707], [6.704, 3.702, 9.224], [6.88, 1.986, 5.382], [7.811, 8.13, 5.618], [4.512, 8.522, 9.063], [0.859, 4.606, 8.535], [8.331, 1.928, 12.469], [2.083, 0.54, 11.448], [1.22, 8.806, 6.729], [1.049, 5.825, 11.126], [5.169, 5.371, 10.614], [9.922, 4.499, 5.992], [8.8, 5.603, 5.597], [1.813, 5.718, 7.84], [5.887, 7.891, 8.544], [0.687, 4.377, 13.684], [0.996, 0.505, 12.631], [7.973, 7.886, 10.192], [4.932, 5.23, 7.996], [3.539, 5.602, 5.774], [2.076, 9.682, 10.612], [2.354, 0.842, 14.91], [0.9, 5.006, 5.476], [4.856, 9.621, 10.323], [0.937, 8.772, 9.912], [0.881, 7.348, 10.65], [9.413, 8.224, 12.417], [4.967, 3.49, 6.081], [1.839, 7.519, 5.986], [9.416, 6.418, 14.696], [8.409, 1.913, 5.958], [7.998, 6.759, 7.833], [3.024, 1.074, 8.32], [6.22, 5.226, 21.828], [7.332, 3.476, 21.538], [7.7, 8.682, 18.205], [10.054, 10.474, 21.34], [0.732, 0.473, 17.197], [7.663, 1.727, 23.352], [1.362, 5.07, 14.989], [4.854, 1.724, 23.304], [10.052, 3.469, 21.336], [3.556, 10.474, 22.927], [10.241, 1.283, 14.832], [2.084, 10.473, 21.535], [7.334, 10.478, 21.538], [4.496, 7.234, 17.286], [0.969, 1.723, 21.817], [6.053, 5.119, 19.723], [0.97, 8.724, 21.82], [2.412, 8.725, 23.35], [2.411, 1.726, 23.343], [8.808, 3.474, 22.925], [0.97, 5.222, 21.818], [-0.008, 3.574, 19.195], [9.016, 8.672, 16.472], [0.735, 6.294, 17.353], [6.221, 8.728, 21.826], [1.546, 3.173, 13.071], [2.438, 4.806, 16.891], [8.685, 4.028, 18.867], [4.804, 10.476, 21.344], [4.715, 3.692, 19.203], [6.338, 9.409, 14.787], [8.808, 10.476, 22.927], [7.665, 5.225, 23.354], [2.57, 1.522, 17.165], [10.106, 1.725, 23.296], [4.855, 5.225, 23.302], [2.083, 6.974, 21.536], [6.218, 1.727, 21.827], [4.826, 8.257, 15.447], [6.009, 3.63, 17.608], [3.557, 6.973, 22.928], [3.554, 3.474, 22.927], [0.541, 10.397, 19.165], [10.051, 6.973, 21.336], [4.854, 8.723, 23.3], [6.305, 9.136, 19.57], [2.411, 5.224, 23.348], [0.572, 3.67, 17.204], [6.716, 10.14, 16.865], [8.81, 6.974, 22.928], [7.664, 8.73, 23.353], [2.642, 0.408, 18.888], [4.605, 10.354, 19.166], [5.653, 5.541, 14.842], [4.803, 6.974, 21.343], [10.106, 5.222, 23.293], [4.803, 3.474, 21.344], [2.083, 3.476, 21.531], [10.106, 8.719, 23.296], [7.268, 7.739, 14.339], [0.824, 8.493, 19.612], [8.725, 6.943, 18.754], [8.342, 1.91, 16.549], [9.331, 8.363, 14.37], [5.613, 1.747, 19.446], [7.332, 6.977, 21.543], [8.422, 2.37, 14.347], [7.386, 5.338, 18.258], [0.628, 1.794, 19.742], [2.898, 3.155, 18.331], [6.477, 7.119, 17.506], [8.218, 10.282, 14.586], [7.823, 10.055, 11.544], [7.526, 4.193, 13.763], [0.846, 5.269, 19.715], [9.342, 0.169, 16.447], [4.346, 6.788, 14.354], [3.177, 3.148, 15.814], [4.483, 0.925, 17.196], [0.573, 9.335, 14.66], [9.095, 10.224, 18.522], [5.789, 3.811, 14.163], [3.534, 0.651, 12.211], [3.123, 2.426, 13.92], [0.075, 6.874, 19.118], [8.094, 5.052, 16.359], [7.543, 5.868, 14.687], [3.309, 6.327, 15.836], [6.278, 2.15, 14.981], [3.91, 8.692, 18.326], [4.473, 3.425, 13.026], [6.353, 1.738, 17.007], [10.084, 5.176, 16.134], [5.474, 9.77, 13.073]]}, "run_times": ["melt and quench of 2 cells with the learned potential PET-MAD, 64 runs (166 atoms): 2,485 to 5,979 s each on 4 vCPUs (AMD EPYC, Intel Xeon).", "r²SCAN relaxation, 128 runs (166 atoms): 150 to 1,558 s each on 16 vCPUs (AMD EPYC, Intel Xeon).", "HSE06 single point, 4 runs (166 atoms): 434 to 637 s each on 16 vCPUs (AMD EPYC)."]}